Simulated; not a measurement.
{"formula": "Tl2Sn2S5", "space_group": "C2/c", "property": "refractive index and optical absorption", "method": {"name": "r²SCAN+rVV10 by independent particles, moved to HSE06's gap, without excitons, local fields, phonons or spin–orbit coupling", "program": "dft", "known_error": "In our tests on 54 crystals with direct gaps over 1.2 eV, it missed the refractive index measured below the gap by 3% on average, while Abbe numbers were about a quarter too high, and absorption near the edge was often only half the measured."}, "notes": ["If p, d or f levels of Tl form a band edge, spin–orbit coupling mixes them, which can brighten a weak or forbidden transition, though not one that parity forbids, and can shrink the spread between polarisations.", "The onsets share the error of HSE06's gap. In our tests on 150 semiconductors to which it gave 1 to 4 eV, HSE06 missed the measured gap by 0.3 eV on average, and was up to about 1 eV too narrow in ionic ones.", "Coordinates of k are in the reciprocal axes of the conventional cell.", "The remaining notes are on the crystal's structure and ground state.", "The gap in r²SCAN+rVV10 is typically 20 to 30% too narrow, by our tests."], "values": {"refractive_index_at_long_wavelengths": 2.69, "electronic_permittivity": 7.25, "refractive_index_at_589_nm": 2.97, "refractive_index_at_589_nm_by_polarisation": {"at 8° from a": 2.84, "along b": 2.93, "nearly perpendicular to the ab plane": 3.13}, "birefringence_at_long_wavelengths": 0.188, "birefringence_at_589_nm": 0.299, "abbe_number": null, "onset_of_direct_absorption_at_1_per_μm_eV": 2.45, "onset_above_band_gap_eV": 0.33, "onset_of_direct_absorption_at_10_per_μm_eV": 2.85, "direct_absorption_at_589_nm_per_μm": 0, "efficiency_of_an_ideal_solar_cell_0.5_μm_thick_by_direct_absorption_percent": 13.2}, "structure": {"cell": {"a": 11.127, "b": 7.659, "c": 11.554, "beta": 108.38}, "sites": [["Tl", "8f", 0.2205, 0.3263, 0.317], ["Sn", "8f", 0.0934, 0.1577, 0.941], ["S", "4e", 0, 0.674, 0.25], ["S", "8f", 0.0128, 0.1398, 0.1155], ["S", "8f", 0.1962, 0.4515, 0.0396]], "relaxed_in": "r²SCAN+rVV10", "starting_structure": "a measured one from the Crystallography Open Database"}, "ground_state": {"method": "r²SCAN+rVV10", "program": "dft", "energy_above_hull_meV_per_atom": 10, "magnetic_order": "none"}, "notes_on_the_results": {"notes": ["Every transition is moved up by 0.50 eV, which makes the least direct gap 2.20 eV, as in HSE06. The band gap in HSE06 is 2.12 eV, and without phonons nothing is absorbed between the two.", "The transition across r²SCAN+rVV10's least direct gap, at a point near k = (0, 0.28, 0), is weak: its Kane energy 2|p|²/m is 0.06 eV, as a mean over polarisations. The first transition at that point whose mean Kane energy is 1 eV or more lies 0.93 eV higher.", "Some polarisation reaches 1 per μm at 2.33 eV, and at 2.47 eV all of them do, a spread of 0.14 eV. The first polarisation lies at 34° from c and the last along a, 76° apart.", "Up to 9 eV, the mean ε₂, smoothed, has a peak of 13 at 5.5 eV.", "The mean index rises by 0.3561 from 656 to 486 nm, for an Abbe number of 5.5, which doesn't count, since the crystal absorbs at or near those wavelengths.", "Sunlight (AM1.5G) offers 12.1 mA/cm² above the band gap of 2.12 eV, of which a film 500 nm thick on a mirror, with no reflection at its front, absorbs 7.9 by direct transitions. With only the radiative loss of a perfect absorber with that gap, a film's efficiency would be 13.2%."]}, "run_times": {"this_property": ["HSE06 single point with band energies (18 atoms, 24 k-points, bands at 5 k-points): 42 s on 16 vCPUs (AMD EPYC).", "r²SCAN+rVV10 single point with independent-particle optics, 2 runs (18 atoms, 48 k-points): 39 s (1 k-point for the optics, 32 empty bands) and 10 min (85 empty bands) on 4 vCPUs (Intel Xeon Platinum 8488C).", "Together these used 56 vCPU-minutes."]}}